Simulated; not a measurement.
{"formula": "Tm2Co3Si5", "space_group": "C2/c", "property": "Bader charges", "method": {"name": "r²SCAN, with Bader's analysis of the density", "program": "our DFT code", "known_error": "In our tests on ten compounds of lanthanides with 4f in the core, our DFT code's charge on the lanthanide was 0.03 to 0.08 e higher than VASP's, and no other element's differed by more."}, "notes": ["Sites are numbered by element in the order of the structure's list, and are given only where an element's atoms differ by 0.05 e or more.", "A Bader charge is not an oxidation state: in a salt it's usually smaller, and in an alloy it also counts how the atoms share the space.", "Our own script averages the atoms' charges, and gives any maximum of the density on a bond between two like atoms of a non-metal or metalloid to those atoms.", "Electrons between the atoms, as in an electride, count as an atom's unless the density has a maximum there.", "The remaining notes are on the crystal's structure and ground state.", "Tm is calculated as trivalent, with its 4f electrons held in the core, so their moment and levels are left out. Its PAW file is pslibrary's, regenerated with an added f projector that was set by agreement with VASP.", "r²SCAN can give a metal moments that are too large, or that the real one lacks, and can choose the wrong order."], "caution": "The crystal's structure or ground state is in some doubt; see the notes after the results.", "structure": {"cell": {"a": 10.591, "b": 11.284, "c": 5.427, "beta": 118.5}, "sites": [["Tm", "8f", 0.233, 0.1367, 0.235], ["Co", "4e", 0, 0.5037, 0.25], ["Co", "8f", 0.0988, 0.1387, 0.6274], ["Si", "4e", 0, 0.0121, 0.25], ["Si", "4e", 0, 0.2703, 0.25], ["Si", "4e", 0, 0.7138, 0.25], ["Si", "8f", 0.1638, 0.4014, 0.1657]], "relaxed_in": "r²SCAN", "starting_structure": "a calculated one from the Materials Project"}, "values": {"mean_charges_e": {"Tm": 1.61, "Co": -0.81, "Si": -0.16}, "charges_of_unlike_sites_e": {"Co1": -0.47, "Co2": -0.98, "Si1": 0.14, "Si2": -0.25, "Si3": -0.08, "Si4": -0.3}, "mean_basin_volumes_Å3": {"Tm": 13.9, "Co": 13.9, "Si": 14.6}}, "ground_state": {"method": "r²SCAN", "program": "our DFT code", "energy_above_hull_meV_per_atom": 0, "magnetic_order_without_4f_moments": "ferromagnetic", "kind_of_order_is_decided_in_this_method": false}, "notes_on_the_results": {"notes": ["The remaining notes are on the crystal's structure and ground state.", "The crystal's relaxation began in space group Ibam with 20 atoms in the primitive cell, and didn't keep that symmetry.", "The magnetic order is undecided, since an order that lay near or below parallel spins in rougher runs has no final run on this structure."]}, "run_times": {"this_property": ["Our DFT code, r²SCAN single point with Bader charges (40 atoms, 192 k-points, spin-polarised): 11 min on 16 vCPUs (AMD EPYC)."]}}